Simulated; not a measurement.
{"series": "Core levels of the products of the adsorption of Hthd on the metals, nitrides and oxides that meet in selective deposition", "what_changes": "the surface", "about": "These values are gathered from the members' own records, and the series may have further members that aren't given here. A pair of members is compared in the methods that have both. The methods disagree on it if two put it in opposite orders, each by more than any stated margin, and it's otherwise too close to tell if one is within that margin. Signs are counted likewise. A percentage is null where the mean size is within the margin. Agreement between methods doesn't show that they're right.", "quantities": [{"quantity": "shift from free Hthd's O bonded to C, in eV", "methods_and_checks": ["Plane-wave PAW DFT in VASP 6.6.1, as the difference of total energies with and without a core hole, corrected on a surface for the hole's periodic images. Each functional takes the same structure, which r²SCAN+rVV10 in our DFT code relaxed, mostly from a learned potential's proposal. Each element's binding energies are tied to one measured line, so the functionals' agreement on their size shows little, and it's their changes between members that test them. The runs have a frozen core, and on our test molecules r²SCAN's 2p shifts of Al, Si, P and S were on average 6 to 7% larger than all-electron PySCF's, by up to 0.6 eV, and some metals' were off by as large a share or more. A small shift whose initial- and final-state parts nearly cancel can be off by a larger one. A member with unlike atoms of an element gives the sort that its note names. Unless the quantity names an element, that atom can be of another element from one member to the next, as the one that binds comes first. Outside metals each face has its own zero, its vacuum level, so a change of binding energy between faces includes that of their potentials, and spectra wouldn't show it as it stands. Members can differ in their site and coverage, and their own records have the known errors."], "members": [{"member": "Mo(110), with half a layer of O in threefold hollows (2×1)", "note": "1s of O in C11H19O2, bonded to C, and to 2 Mo of the surface; counted from free Hthd's O bonded to C; its sort is unchecked against measurements", "r²SCAN": 0.31, "PBEsol": 0.37}, {"member": "Si(100)-(2×1), with one H on each dimer atom", "note": "1s of O in C11H21O2, bonded to C, and to Si of the surface; counted from free Hthd's O bonded to C; its sort is unchecked against measurements", "HSE06": -0.63, "PBEsol": -0.64}, {"member": "hydroxylated monoclinic HfO₂(-111), with 2.3 terminal OH and 2.3 bridging OH per nm²", "note": "1s of O in C11H19O2, bonded to C, and to Hf of the surface; counted from free Hthd's O bonded to C; its sort is unchecked against measurements", "r²SCAN": -0.31, "HSE06": -0.35, "PBEsol": -0.37}, {"member": "amorphous SiO₂ with 4.1 Si–CH₃ per nm²", "note": "1s of O in C11H20O2, bonded to C, and to Si of the surface; counted from free Hthd's O bonded to C; its sort is unchecked against measurements", "HSE06": 0.16, "PBEsol": 0.13}]}, {"quantity": "shift from free Hthd's C bonded to O and 2 C, in eV", "methods_and_checks": ["Plane-wave PAW DFT in VASP 6.6.1, as the difference of total energies with and without a core hole, corrected on a surface for the hole's periodic images. Each functional takes the same structure, which r²SCAN+rVV10 in our DFT code relaxed, mostly from a learned potential's proposal. Each element's binding energies are tied to one measured line, so the functionals' agreement on their size shows little, and it's their changes between members that test them. The runs have a frozen core, and on our test molecules r²SCAN's 2p shifts of Al, Si, P and S were on average 6 to 7% larger than all-electron PySCF's, by up to 0.6 eV, and some metals' were off by as large a share or more. A small shift whose initial- and final-state parts nearly cancel can be off by a larger one. A member with unlike atoms of an element gives the sort that its note names. Unless the quantity names an element, that atom can be of another element from one member to the next, as the one that binds comes first. Outside metals each face has its own zero, its vacuum level, so a change of binding energy between faces includes that of their potentials, and spectra wouldn't show it as it stands. Members can differ in their site and coverage, and their own records have the known errors."], "members": [{"member": "Mo(110), with half a layer of O in threefold hollows (2×1)", "note": "1s of C in C11H19O2, bonded to O and 2 C; counted from free Hthd's C bonded to O and 2 C (the mean of 2 such atoms, at 292.26 eV in r²SCAN, which lie from 292.21 to 292.31); its sort is unchecked against measurements", "r²SCAN": -1.63, "RPBE": -1.72, "PBEsol": -1.54}, {"member": "Si(100)-(2×1), with one H on each dimer atom", "note": "1s of C in C11H21O2, bonded to H, O and 2 C; counted from free Hthd's C bonded to O and 2 C (the one at 292.31 eV in r²SCAN, 1.25, 1.43 and 1.53 Å from its heavy neighbours); its sort is unchecked against measurements", "r²SCAN": -1.53, "HSE06": -1.68, "PBEsol": -1.52}, {"member": "hydroxylated monoclinic HfO₂(-111), with 2.3 terminal OH and 2.3 bridging OH per nm²", "note": "1s of C in C11H19O2, bonded to O and 2 C; counted from free Hthd's C bonded to O and 2 C (the mean of 2 such atoms, at 292.26 eV in r²SCAN, which lie from 292.21 to 292.31); its sort is unchecked against measurements", "r²SCAN": -0.35, "HSE06": -0.34, "PBEsol": -0.4}, {"member": "amorphous SiO₂ with 4.1 Si–CH₃ per nm²", "note": "1s of C in C11H20O2, bonded to O and 2 C, and to C of the surface; counted from free Hthd's C bonded to O and 2 C (the one at 292.31 eV in r²SCAN, 1.25, 1.43 and 1.53 Å from its heavy neighbours); its sort is unchecked against measurements", "r²SCAN": -0.75, "HSE06": -0.86, "PBEsol": -0.71}], "agreement": {"margin": 0.1, "all methods": {"on_each_member's_sign": {"agree": 4, "disagree": 0}, "on_each_pair's_order": {"agree": 5, "disagree": 0, "too_close_to_tell": 1}}, "PBEsol against r²SCAN": {"on_each_member's_sign": {"agree": 4, "disagree": 0}, "on_each_pair's_order": {"agree": 5, "disagree": 0, "too_close_to_tell": 1}, "mean_difference": 0.0225, "mean_absolute_difference_as_percent_of_the_mean_size": 4.5, "mean_absolute_difference_in_changes_between_members_as_percent_of_their_mean_size": 9.7}, "HSE06 against r²SCAN": {"on_each_member's_sign": {"agree": 3, "disagree": 0}, "on_each_pair's_order": {"agree": 3, "disagree": 0}, "mean_difference": -0.0833, "mean_absolute_difference_as_percent_of_the_mean_size": 10.3, "mean_absolute_difference_in_changes_between_members_as_percent_of_their_mean_size": 13.6}}}, {"quantity": "shift from free Hthd's C bonded to 3 H and C, in eV", "methods_and_checks": ["Plane-wave PAW DFT in VASP 6.6.1, as the difference of total energies with and without a core hole, corrected on a surface for the hole's periodic images. Each functional takes the same structure, which r²SCAN+rVV10 in our DFT code relaxed, mostly from a learned potential's proposal. Each element's binding energies are tied to one measured line, so the functionals' agreement on their size shows little, and it's their changes between members that test them. The runs have a frozen core, and on our test molecules r²SCAN's 2p shifts of Al, Si, P and S were on average 6 to 7% larger than all-electron PySCF's, by up to 0.6 eV, and some metals' were off by as large a share or more. A small shift whose initial- and final-state parts nearly cancel can be off by a larger one. A member with unlike atoms of an element gives the sort that its note names. Unless the quantity names an element, that atom can be of another element from one member to the next, as the one that binds comes first. Outside metals each face has its own zero, its vacuum level, so a change of binding energy between faces includes that of their potentials, and spectra wouldn't show it as it stands. Members can differ in their site and coverage, and their own records have the known errors."], "members": [{"member": "Mo(110), with half a layer of O in threefold hollows (2×1)", "note": "1s of C in C11H19O2, bonded to 3 H and C; counted from free Hthd's C bonded to 3 H and C (the mean of 6 such atoms, at 290.37 eV in r²SCAN, which lie from 290.15 to 290.46); its sort is unchecked against measurements", "r²SCAN": -0.42, "RPBE": -0.51, "PBEsol": -0.42}, {"member": "Si(100)-(2×1), with one H on each dimer atom", "note": "1s of C in C11H21O2, bonded to 3 H and C; counted from free Hthd's C bonded to 3 H and C (the mean of 6 such atoms, at 290.37 eV in r²SCAN, which lie from 290.15 to 290.46); its sort is unchecked against measurements", "r²SCAN": -0.95, "HSE06": -0.98, "PBEsol": -0.97}, {"member": "hydroxylated monoclinic HfO₂(-111), with 2.3 terminal OH and 2.3 bridging OH per nm²", "note": "1s of C in C11H19O2, bonded to 3 H and C; counted from free Hthd's C bonded to 3 H and C (the mean of 6 such atoms, at 290.37 eV in r²SCAN, which lie from 290.15 to 290.46); its sort is unchecked against measurements", "r²SCAN": -0.46, "HSE06": -0.44, "PBEsol": -0.5}, {"member": "amorphous SiO₂ with 4.1 Si–CH₃ per nm²", "note": "1s of C in C11H20O2, bonded to 3 H and C; counted from free Hthd's C bonded to 3 H and C (the mean of 6 such atoms, at 290.37 eV in r²SCAN, which lie from 290.15 to 290.46); its sort is unchecked against measurements", "r²SCAN": -1.08, "HSE06": -1.1, "PBEsol": -1.12}], "agreement": {"margin": 0.1, "all methods": {"on_each_member's_sign": {"agree": 4, "disagree": 0}, "on_each_pair's_order": {"agree": 5, "disagree": 0, "too_close_to_tell": 1}}, "PBEsol against r²SCAN": {"on_each_member's_sign": {"agree": 4, "disagree": 0}, "on_each_pair's_order": {"agree": 5, "disagree": 0, "too_close_to_tell": 1}, "mean_difference": -0.025, "mean_absolute_difference_as_percent_of_the_mean_size": 3.4, "mean_absolute_difference_in_changes_between_members_as_percent_of_their_mean_size": 5.7}, "HSE06 against r²SCAN": {"on_each_member's_sign": {"agree": 3, "disagree": 0}, "on_each_pair's_order": {"agree": 3, "disagree": 0}, "mean_difference": -0.01, "mean_absolute_difference_as_percent_of_the_mean_size": 2.8, "mean_absolute_difference_in_changes_between_members_as_percent_of_their_mean_size": 8.1}}}, {"quantity": "shift from free Hthd's C bonded to H and 2 C, in eV", "methods_and_checks": ["Plane-wave PAW DFT in VASP 6.6.1, as the difference of total energies with and without a core hole, corrected on a surface for the hole's periodic images. Each functional takes the same structure, which r²SCAN+rVV10 in our DFT code relaxed, mostly from a learned potential's proposal. Each element's binding energies are tied to one measured line, so the functionals' agreement on their size shows little, and it's their changes between members that test them. The runs have a frozen core, and on our test molecules r²SCAN's 2p shifts of Al, Si, P and S were on average 6 to 7% larger than all-electron PySCF's, by up to 0.6 eV, and some metals' were off by as large a share or more. A small shift whose initial- and final-state parts nearly cancel can be off by a larger one. A member with unlike atoms of an element gives the sort that its note names. Unless the quantity names an element, that atom can be of another element from one member to the next, as the one that binds comes first. Outside metals each face has its own zero, its vacuum level, so a change of binding energy between faces includes that of their potentials, and spectra wouldn't show it as it stands. Members can differ in their site and coverage, and their own records have the known errors."], "members": [{"member": "Mo(110), with half a layer of O in threefold hollows (2×1)", "note": "1s of C in C11H19O2, bonded to H and 2 C; counted from free Hthd's C bonded to H and 2 C; its sort is unchecked against measurements", "r²SCAN": -0.59, "RPBE": -0.75, "PBEsol": -0.61}, {"member": "Si(100)-(2×1), with one H on each dimer atom", "note": "1s of C in C11H21O2, bonded to H and 2 C; counted from free Hthd's C bonded to H and 2 C; its sort is unchecked against measurements", "r²SCAN": -1.33, "HSE06": -1.32, "PBEsol": -1.35}, {"member": "hydroxylated monoclinic HfO₂(-111), with 2.3 terminal OH and 2.3 bridging OH per nm²", "note": "1s of C in C11H19O2, bonded to H and 2 C; counted from free Hthd's C bonded to H and 2 C; its sort is unchecked against measurements", "r²SCAN": -0.43, "HSE06": -0.44, "PBEsol": -0.47}, {"member": "amorphous SiO₂ with 4.1 Si–CH₃ per nm²", "note": "1s of C in C11H20O2, bonded to H and 2 C; counted from free Hthd's C bonded to H and 2 C; its sort is unchecked against measurements", "r²SCAN": -1.26, "HSE06": -1.23, "PBEsol": -1.29}], "agreement": {"margin": 0.1, "all methods": {"on_each_member's_sign": {"agree": 4, "disagree": 0}, "on_each_pair's_order": {"agree": 5, "disagree": 0, "too_close_to_tell": 1}}, "PBEsol against r²SCAN": {"on_each_member's_sign": {"agree": 4, "disagree": 0}, "on_each_pair's_order": {"agree": 5, "disagree": 0, "too_close_to_tell": 1}, "mean_difference": -0.0275, "mean_absolute_difference_as_percent_of_the_mean_size": 3.0, "mean_absolute_difference_in_changes_between_members_as_percent_of_their_mean_size": 2.1}, "HSE06 against r²SCAN": {"on_each_member's_sign": {"agree": 3, "disagree": 0}, "on_each_pair's_order": {"agree": 2, "disagree": 0, "too_close_to_tell": 1}, "mean_difference": 0.01, "mean_absolute_difference_as_percent_of_the_mean_size": 1.7, "mean_absolute_difference_in_changes_between_members_as_percent_of_their_mean_size": 4.4}}}, {"quantity": "shift from free Hthd's C bonded to 4 C, in eV", "methods_and_checks": ["Plane-wave PAW DFT in VASP 6.6.1, as the difference of total energies with and without a core hole, corrected on a surface for the hole's periodic images. Each functional takes the same structure, which r²SCAN+rVV10 in our DFT code relaxed, mostly from a learned potential's proposal. Each element's binding energies are tied to one measured line, so the functionals' agreement on their size shows little, and it's their changes between members that test them. The runs have a frozen core, and on our test molecules r²SCAN's 2p shifts of Al, Si, P and S were on average 6 to 7% larger than all-electron PySCF's, by up to 0.6 eV, and some metals' were off by as large a share or more. A small shift whose initial- and final-state parts nearly cancel can be off by a larger one. A member with unlike atoms of an element gives the sort that its note names. Unless the quantity names an element, that atom can be of another element from one member to the next, as the one that binds comes first. Outside metals each face has its own zero, its vacuum level, so a change of binding energy between faces includes that of their potentials, and spectra wouldn't show it as it stands. Members can differ in their site and coverage, and their own records have the known errors."], "members": [{"member": "Mo(110), with half a layer of O in threefold hollows (2×1)", "note": "1s of C in C11H19O2, bonded to 4 C; counted from free Hthd's C bonded to 4 C (the mean of 2 such atoms, at 290.85 eV in r²SCAN, which lie from 290.72 to 290.98); its sort is unchecked against measurements", "r²SCAN": -0.27, "RPBE": -0.38, "PBEsol": -0.27}, {"member": "Si(100)-(2×1), with one H on each dimer atom", "note": "1s of C in C11H21O2, bonded to 4 C; counted from free Hthd's C bonded to 4 C (the one at 290.72 eV in r²SCAN, 1.53, 1.53, 1.54 and 1.54 Å from its heavy neighbours); its sort is unchecked against measurements. Of its like atoms that share a line, only the one with the hole gives the shift. They differ in the gas, so a step to another member can include a change of atom.", "r²SCAN": -1.2, "HSE06": -1.25, "PBEsol": -1.21}, {"member": "hydroxylated monoclinic HfO₂(-111), with 2.3 terminal OH and 2.3 bridging OH per nm²", "note": "1s of C in C11H19O2, bonded to 4 C; counted from free Hthd's C bonded to 4 C (the mean of 2 such atoms, at 290.85 eV in r²SCAN, which lie from 290.72 to 290.98); its sort is unchecked against measurements", "r²SCAN": -0.31, "HSE06": -0.29, "PBEsol": -0.35}, {"member": "amorphous SiO₂ with 4.1 Si–CH₃ per nm²", "note": "1s of C in C11H20O2, bonded to 4 C; counted from free Hthd's C bonded to 4 C (the one at 290.98 eV in r²SCAN, 1.51, 1.53, 1.54 and 1.54 Å from its heavy neighbours); its sort is unchecked against measurements. Of its like atoms that share a line, only the one with the hole gives the shift. They differ in the gas, so a step to another member can include a change of atom.", "r²SCAN": -1.24, "HSE06": -1.27, "PBEsol": -1.27}], "agreement": {"margin": 0.1, "all methods": {"on_each_member's_sign": {"agree": 4, "disagree": 0}, "on_each_pair's_order": {"agree": 4, "disagree": 0, "too_close_to_tell": 2}}, "PBEsol against r²SCAN": {"on_each_member's_sign": {"agree": 4, "disagree": 0}, "on_each_pair's_order": {"agree": 4, "disagree": 0, "too_close_to_tell": 2}, "mean_difference": -0.02, "mean_absolute_difference_as_percent_of_the_mean_size": 2.6, "mean_absolute_difference_in_changes_between_members_as_percent_of_their_mean_size": 3.7}, "HSE06 against r²SCAN": {"on_each_member's_sign": {"agree": 3, "disagree": 0}, "on_each_pair's_order": {"agree": 2, "disagree": 0, "too_close_to_tell": 1}, "mean_difference": -0.02, "mean_absolute_difference_as_percent_of_the_mean_size": 3.6, "mean_absolute_difference_in_changes_between_members_as_percent_of_their_mean_size": 7.5}}}, {"quantity": "shift from the substrate's own line, of a surface atom that the species has changed, in eV", "methods_and_checks": ["Plane-wave PAW DFT in VASP 6.6.1, as the difference of total energies with and without a core hole, corrected on a surface for the hole's periodic images. Each functional takes the same structure, which r²SCAN+rVV10 in our DFT code relaxed, mostly from a learned potential's proposal. Each element's binding energies are tied to one measured line, so the functionals' agreement on their size shows little, and it's their changes between members that test them. The runs have a frozen core, and on our test molecules r²SCAN's 2p shifts of Al, Si, P and S were on average 6 to 7% larger than all-electron PySCF's, by up to 0.6 eV, and some metals' were off by as large a share or more. A small shift whose initial- and final-state parts nearly cancel can be off by a larger one. A member with unlike atoms of an element gives the sort that its note names. Unless the quantity names an element, that atom can be of another element from one member to the next, as the one that binds comes first. Outside metals each face has its own zero, its vacuum level, so a change of binding energy between faces includes that of their potentials, and spectra wouldn't show it as it stands. Members can differ in their site and coverage, and their own records have the known errors."], "members": [{"member": "Mo(110), with half a layer of O in threefold hollows (2×1)", "note": "3d5/2 of surface Mo bonded to O and 10 Mo, and to 2 O of the species; its sort is unchecked against measurements", "r²SCAN": 0.51, "RPBE": 0.47, "PBEsol": 0.48}, {"member": "Si(100)-(2×1), with one H on each dimer atom", "note": "2p3/2 of surface Si bonded to 3 Si, and to O of the species; its sort is unchecked against measurements", "r²SCAN": 0.91, "HSE06": 0.92, "PBEsol": 0.83}, {"member": "hydroxylated monoclinic HfO₂(-111), with 2.3 terminal OH and 2.3 bridging OH per nm²", "note": "4f7/2 of surface Hf bonded to 6 O, and to O of the species; its sort is unchecked against measurements", "r²SCAN": 0.12, "HSE06": 0.14, "PBEsol": 0.12}, {"member": "amorphous SiO₂ with 4.1 Si–CH₃ per nm²", "note": "2p3/2 of surface Si bonded to 3 O, and to O of the species; its sort is unchecked against measurements", "r²SCAN": -0.12, "HSE06": -0.1, "PBEsol": -0.1}], "agreement": {"margin": 0.1, "all methods": {"on_each_member's_sign": {"agree": 3, "disagree": 0, "too_close_to_tell": 1}, "on_each_pair's_order": {"agree": 6, "disagree": 0}}, "PBEsol against r²SCAN": {"on_each_member's_sign": {"agree": 3, "disagree": 0, "too_close_to_tell": 1}, "on_each_pair's_order": {"agree": 6, "disagree": 0}, "mean_difference": -0.0225, "mean_absolute_difference_as_percent_of_the_mean_size": 7.8, "mean_absolute_difference_in_changes_between_members_as_percent_of_their_mean_size": 9.5}, "HSE06 against r²SCAN": {"on_each_member's_sign": {"agree": 2, "disagree": 0, "too_close_to_tell": 1}, "on_each_pair's_order": {"agree": 3, "disagree": 0}, "mean_difference": 0.0167, "mean_absolute_difference_as_percent_of_the_mean_size": 4.3, "mean_absolute_difference_in_changes_between_members_as_percent_of_their_mean_size": 1.0}}}, {"quantity": "O 1s binding energy from the clean face's vacuum level, in eV", "methods_and_checks": ["Plane-wave PAW DFT in VASP 6.6.1, as the difference of total energies with and without a core hole, corrected on a surface for the hole's periodic images. Each functional takes the same structure, which r²SCAN+rVV10 in our DFT code relaxed, mostly from a learned potential's proposal. Each element's binding energies are tied to one measured line, so the functionals' agreement on their size shows little, and it's their changes between members that test them. The runs have a frozen core, and on our test molecules r²SCAN's 2p shifts of Al, Si, P and S were on average 6 to 7% larger than all-electron PySCF's, by up to 0.6 eV, and some metals' were off by as large a share or more. A small shift whose initial- and final-state parts nearly cancel can be off by a larger one. A member with unlike atoms of an element gives the sort that its note names. Unless the quantity names an element, that atom can be of another element from one member to the next, as the one that binds comes first. Outside metals each face has its own zero, its vacuum level, so a change of binding energy between faces includes that of their potentials, and spectra wouldn't show it as it stands. Members can differ in their site and coverage, and their own records have the known errors."], "members": [{"member": "Si(100)-(2×1), with one H on each dimer atom", "note": "1s of O in C11H21O2, bonded to C, and to Si of the surface; its sort is unchecked against measurements", "r²SCAN": 536.35, "HSE06": 536.3, "PBEsol": 536.44}, {"member": "hydroxylated monoclinic HfO₂(-111), with 2.3 terminal OH and 2.3 bridging OH per nm²", "note": "1s of O in C11H19O2, bonded to C, and to Hf of the surface; its sort is unchecked against measurements", "r²SCAN": 536.65, "HSE06": 536.57, "PBEsol": 536.72}, {"member": "amorphous SiO₂ with 4.1 Si–CH₃ per nm²", "note": "1s of O in C11H20O2, bonded to C, and to Si of the surface; its sort is unchecked against measurements", "r²SCAN": 537.12, "HSE06": 537.09, "PBEsol": 537.21}], "agreement": {"margin": 0.1, "all methods": {"on_each_member's_sign": {"agree": 3, "disagree": 0}, "on_each_pair's_order": {"agree": 3, "disagree": 0}}, "HSE06 against r²SCAN": {"on_each_member's_sign": {"agree": 3, "disagree": 0}, "on_each_pair's_order": {"agree": 3, "disagree": 0}, "mean_difference": -0.0533, "mean_absolute_difference_as_percent_of_the_mean_size": 0.0, "mean_absolute_difference_in_changes_between_members_as_percent_of_their_mean_size": 6.5}, "PBEsol against r²SCAN": {"on_each_member's_sign": {"agree": 3, "disagree": 0}, "on_each_pair's_order": {"agree": 3, "disagree": 0}, "mean_difference": 0.0833, "mean_absolute_difference_as_percent_of_the_mean_size": 0.0, "mean_absolute_difference_in_changes_between_members_as_percent_of_their_mean_size": 2.6}}}, {"quantity": "C 1s binding energy from the clean face's vacuum level, in eV", "methods_and_checks": ["Plane-wave PAW DFT in VASP 6.6.1, as the difference of total energies with and without a core hole, corrected on a surface for the hole's periodic images. Each functional takes the same structure, which r²SCAN+rVV10 in our DFT code relaxed, mostly from a learned potential's proposal. Each element's binding energies are tied to one measured line, so the functionals' agreement on their size shows little, and it's their changes between members that test them. The runs have a frozen core, and on our test molecules r²SCAN's 2p shifts of Al, Si, P and S were on average 6 to 7% larger than all-electron PySCF's, by up to 0.6 eV, and some metals' were off by as large a share or more. A small shift whose initial- and final-state parts nearly cancel can be off by a larger one. A member with unlike atoms of an element gives the sort that its note names. Unless the quantity names an element, that atom can be of another element from one member to the next, as the one that binds comes first. Outside metals each face has its own zero, its vacuum level, so a change of binding energy between faces includes that of their potentials, and spectra wouldn't show it as it stands. Members can differ in their site and coverage, and their own records have the known errors."], "members": [{"member": "Si(100)-(2×1), with one H on each dimer atom", "note": "1s of C in C11H21O2, bonded to H, O and 2 C; its sort is unchecked against measurements", "r²SCAN": 290.78, "HSE06": 290.86, "PBEsol": 290.78}, {"member": "hydroxylated monoclinic HfO₂(-111), with 2.3 terminal OH and 2.3 bridging OH per nm²", "note": "1s of C in C11H19O2, bonded to O and 2 C; its sort is unchecked against measurements", "r²SCAN": 291.91, "HSE06": 292.12, "PBEsol": 291.86}, {"member": "amorphous SiO₂ with 4.1 Si–CH₃ per nm²", "note": "1s of C in C11H20O2, bonded to O and 2 C, and to C of the surface; its sort is unchecked against measurements", "r²SCAN": 291.56, "HSE06": 291.68, "PBEsol": 291.6}], "agreement": {"margin": 0.1, "all methods": {"on_each_member's_sign": {"agree": 3, "disagree": 0}, "on_each_pair's_order": {"agree": 3, "disagree": 0}}, "HSE06 against r²SCAN": {"on_each_member's_sign": {"agree": 3, "disagree": 0}, "on_each_pair's_order": {"agree": 3, "disagree": 0}, "mean_difference": 0.137, "mean_absolute_difference_as_percent_of_the_mean_size": 0.0, "mean_absolute_difference_in_changes_between_members_as_percent_of_their_mean_size": 11.5}, "PBEsol against r²SCAN": {"on_each_member's_sign": {"agree": 3, "disagree": 0}, "on_each_pair's_order": {"agree": 3, "disagree": 0}, "mean_difference": -0.00333, "mean_absolute_difference_as_percent_of_the_mean_size": 0.0, "mean_absolute_difference_in_changes_between_members_as_percent_of_their_mean_size": 8.0}}}, {"quantity": "shift from free Hthd's O bonded to H and C, in eV", "methods_and_checks": ["Plane-wave PAW DFT in VASP 6.6.1, as the difference of total energies with and without a core hole, corrected on a surface for the hole's periodic images. Each functional takes the same structure, which r²SCAN+rVV10 in our DFT code relaxed, mostly from a learned potential's proposal. Each element's binding energies are tied to one measured line, so the functionals' agreement on their size shows little, and it's their changes between members that test them. The runs have a frozen core, and on our test molecules r²SCAN's 2p shifts of Al, Si, P and S were on average 6 to 7% larger than all-electron PySCF's, by up to 0.6 eV, and some metals' were off by as large a share or more. A small shift whose initial- and final-state parts nearly cancel can be off by a larger one. A member with unlike atoms of an element gives the sort that its note names. Unless the quantity names an element, that atom can be of another element from one member to the next, as the one that binds comes first. Outside metals each face has its own zero, its vacuum level, so a change of binding energy between faces includes that of their potentials, and spectra wouldn't show it as it stands. Members can differ in their site and coverage, and their own records have the known errors."], "members": [{"member": "Si(100)-(2×1), with one H on each dimer atom", "note": "1s of O in C11H21O2, bonded to H and C; counted from free Hthd's O bonded to H and C; its sort is unchecked against measurements", "r²SCAN": -1.05, "HSE06": -1.07, "PBEsol": -1.1}, {"member": "amorphous SiO₂ with 4.1 Si–CH₃ per nm²", "note": "1s of O in C11H20O2, bonded to H and C; counted from free Hthd's O bonded to H and C; its sort is unchecked against measurements", "r²SCAN": -0.99, "HSE06": -1.0, "PBEsol": -1.04}], "agreement": {"margin": 0.1, "all methods": {"on_each_member's_sign": {"agree": 2, "disagree": 0}, "on_each_pair's_order": {"agree": 0, "disagree": 0, "too_close_to_tell": 1}}, "HSE06 against r²SCAN": {"on_each_member's_sign": {"agree": 2, "disagree": 0}, "on_each_pair's_order": {"agree": 0, "disagree": 0, "too_close_to_tell": 1}, "mean_difference": -0.015, "mean_absolute_difference_as_percent_of_the_mean_size": 1.5, "mean_absolute_difference_in_changes_between_members_as_percent_of_their_mean_size": null}, "PBEsol against r²SCAN": {"on_each_member's_sign": {"agree": 2, "disagree": 0}, "on_each_pair's_order": {"agree": 0, "disagree": 0, "too_close_to_tell": 1}, "mean_difference": -0.05, "mean_absolute_difference_as_percent_of_the_mean_size": 4.9, "mean_absolute_difference_in_changes_between_members_as_percent_of_their_mean_size": null}}}]}